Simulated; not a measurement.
{"formula": "Sr6NiPd", "space_group": "P-31c", "property": "magnetic moments under pressure", "method": {"name": "r²SCAN, from cells of slightly less and more volume with the shape and atoms relaxed, at 0 K", "program": "dft", "known_error": "In our tests of r²SCAN on three strongly magnetic metals, the net moment's fall with pressure was within 12% of the measured one in two of them, but three times too small in YFe₂, and in 29 crystals whose d ln m/d ln V was 1 or more, another meta-GGA found no magnetic order in half, and typically differed by a factor of two in the rest."}, "caution": "The crystal's structure or ground state is in some doubt; see the notes after the results.", "values": {"log_moment_slope_with_log_volume": 1.68, "hydrostatic_bulk_modulus_GPa": 18.0}, "structure": {"cell": {"a": 7.391, "c": 14.328}, "sites": [["Sr", "12i", 0.0089, 0.3301, 0.123], ["Ni", "2b", 0, 0, 0], ["Pd", "2c", "1/3", "2/3", 0.25]], "relaxed_in": "r²SCAN", "starting_structure": "a calculated one from the Alexandria database"}, "ground_state": {"method": "r²SCAN", "program": "dft", "energy_above_hull_meV_per_atom": 47, "magnetic_order": "ferromagnetic", "kind_of_order_is_decided_in_this_method": false}, "notes_on_the_results": {"notes": ["With 2% less and more volume (steps of 0.02 in ln V), and the shape and atoms relaxed, in the same magnetic order, the pressure changes by +0.37 and −0.35 GPa, which is a bulk modulus of 18.0 GPa. Each 1% of volume changes a by 0.37% and c by 0.27%.", "The integral of the spin density's size, which is 0.22 μB per atom, changes by −3.01% when squeezed and by +3.70% when stretched, so d ln m/d ln V is 1.68. The net moment changes by +0.002 and +0.006 μB per formula unit.", "The remaining notes are on the crystal's structure and ground state.", "The magnetic order is undecided, since the lowest states are too close to rank with confidence. DFT often gives a metal weak moments that the real one lacks, so this one's may not be real."]}, "run_times": {"this_property": ["r²SCAN relaxation in a fixed cell, 5 runs (16 atoms, 196 k-points, spin-polarised): from 2.5 min (1 step) to 4.9 min (3 steps) on 16 vCPUs (Intel Xeon), summing to 19 min."]}}